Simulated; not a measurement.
{"formula": "CdAl2Se4", "space_group": "I-4", "property": "Seebeck coefficient against doping and temperature", "of": {"carriers": "holes"}, "method": {"name": "Boltzmann equation at a constant relaxation time, on HSE06's bands with spin–orbit coupling, as our own script fitted them to its levels and r²SCAN's", "program": "The DFT code and BoltzTraP2 26.3.1", "known_error": "In our only tests with gaps over 1 eV in r²SCAN, on three oxides and TiCoSb, whose gaps reach 2.2 eV, it fell short of all 14 measured coefficients, typically by a third."}, "notes": ["BoltzTraP2 interpolated the bands from 277 k-points that symmetry leaves distinct, and misses further points near the edges by about 2 meV.", "Each mass is that of one parabolic band with as many holes and the same conductivity or Seebeck coefficient.", "The values without an axis are for grains of all orientations side by side.", "While one sign of carrier conducts, the coefficient depends on how the relaxation time changes with energy, and not on its length. The second set of values has scattering in proportion to the density of states, which in doped crystals missed measurements by more, nearly always falling short, and sometimes had the wrong sign.", "Doping only moves the Fermi level in the static crystal's bands, which is crude at 10²¹ per cm³. Phonon drag and polarons are left out, and whether the crystal can be so doped or so heated isn't calculated.", "The remaining notes are on the crystal's structure and ground state.", "The gap in r²SCAN+rVV10 is typically 20 to 30% too narrow, by our tests."], "caution": "Some of these results are doubtful; see the notes after them.", "values": {"net_doping_per_cm3": [1e+18, 1e+19, 1e+20, 1e+21], "seebeck_coefficient_microvolt_per_K": {"300 K": [614, 418, 240, 98], "600 K": [734, 536, 340, 160], "900 K": [785, 587, 390, 198]}, "seebeck_coefficient_with_scattering_by_density_of_states_microvolt_per_K": {"300 K": [457, 266, 121, 39], "600 K": [619, 422, 234, 85], "900 K": [701, 503, 308, 136]}, "seebeck_coefficient_by_axis_microvolt_per_K": {"a": {"300 K": [609, 414, 238, 94], "600 K": [727, 529, 334, 153], "900 K": [779, 581, 383, 192]}, "c": {"300 K": [622, 426, 245, 105], "600 K": [744, 546, 350, 170], "900 K": [795, 597, 399, 207]}}, "conductivity_over_relaxation_time_1e18_per_ohm_m_s": {"300 K": [0.021, 0.21, 2.0, 18], "600 K": [0.016, 0.16, 1.6, 14], "900 K": [0.013, 0.13, 1.2, 11]}, "conductivity_over_relaxation_time_by_axis_1e18_per_ohm_m_s": {"a": {"300 K": [0.021, 0.2, 1.9, 17], "600 K": [0.015, 0.15, 1.5, 13], "900 K": [0.012, 0.12, 1.1, 10]}, "c": {"300 K": [0.022, 0.22, 2.1, 20], "600 K": [0.018, 0.18, 1.8, 16], "900 K": [0.015, 0.15, 1.5, 14]}}, "fermi_level_below_the_valence_band_top_eV": {"300 K": [-0.1, -0.04, 0.03, 0.13], "600 K": [-0.29, -0.17, -0.05, 0.1], "900 K": [-0.51, -0.33, -0.15, 0.05]}, "conductivity_mass_in_electron_masses": {"300 K": [1.3, 1.4, 1.4, 1.6], "600 K": [1.7, 1.7, 1.8, 2.0], "900 K": [2.2, 2.2, 2.3, 2.5]}, "seebeck_mass_in_electron_masses": {"300 K": [2.5, 2.6, 2.9, 3.5], "600 K": [3.2, 3.2, 3.3, 3.3], "900 K": [3.2, 3.2, 3.2, 3.2]}, "highest_power_factor_over_relaxation_time_1e10_W_per_m_K2_s": {"300 K": 18, "600 K": 36, "900 K": 44}, "doping_at_that_power_factor_per_cm3": {"300 K": 6e+20, "600 K": 9e+20, "900 K": 1e+21}, "seebeck_coefficient_at_that_power_factor_microvolt_per_K": {"300 K": 123, "600 K": 168, "900 K": 198}, "gap_of_these_bands_eV": 3.0}, "structure": {"cell": {"a": 5.774, "c": 10.72}, "sites": [["Cd", "2a", 0, 0, 0], ["Al", "2b", 0, 0, 0.5], ["Al", "2c", 0, 0.5, 0.25], ["Se", "8g", 0.2343, 0.228, 0.3623]], "relaxed_in": "r²SCAN+rVV10", "starting_structure": "a measured one from the Crystallography Open Database"}, "ground_state": {"method": "r²SCAN+rVV10", "program": "dft", "energy_above_hull_meV_per_atom": 0, "magnetic_order": "none"}, "notes_on_the_results": {"notes": ["The bands are r²SCAN's, corrected by a fit to HSE06's own levels at 42 k-points. Near the edges the fit misses a point that is left out of it by about 2 meV, on average.", "The bands have a gap of 3.00 eV, against a gap of 2.60 eV in r²SCAN with spin–orbit coupling.", "Within 0.3 eV of their top, the valence bands have maxima at Γ (one valley) and at Γ (one valley, 0.04 eV lower).", "The highest power factor is sought among the dopings of 10¹⁷ to 10²¹ per cm³ that give the coefficient the carriers' own sign, and leave the Fermi level within 0.5 eV of the gap. At 900 K it is still rising at one of those limits.", "The remaining notes are on the crystal's structure and ground state.", "Learned potentials relaxed some other structures of this formula and put them higher, and DFT didn't calculate them, so one may still be lower."]}, "run_times": {"this_property": ["r²SCAN single point, 2 runs (7 atoms): 7 s (4×4×4 k-mesh) and 17 s (245 k-points) on 4 vCPUs (AMD EPYC).", "r²SCAN single point with band energies, 2 runs (7 atoms, 4×4×4 k-mesh): 10 s (bands at 18 k-points) and 16 s (bands at 62 k-points) on 4 vCPUs (AMD EPYC).", "r²SCAN+SOC single point with band energies, 4 runs (7 atoms, 4×4×4 k-mesh): from 10 s (bands at 23 k-points) to 25 s (bands at 114 k-points) on 16 vCPUs (AMD EPYC), summing to 72 s.", "r²SCAN+SOC single point with band energies, 2 runs (7 atoms, 4×4×4 k-mesh): 19 s (bands at 6 k-points) and 19 s (bands at 3 k-points) on 4 vCPUs (AMD EPYC).", "Gaussian-process model of a hybrid's correction to the bands, 3 runs: 2 to 3 s each on 4 vCPUs (AMD EPYC), summing to 7 s.", "HSE06+SOC single point with band energies, 2 runs (7 atoms, 3×3×3 k-mesh, light settings): 97 s (bands at 16 k-points) and 1.8 min (bands at 20 k-points) on 16 vCPUs (AMD EPYC).", "BoltzTraP2, band interpolation and Boltzmann transport (7 atoms, 16 bands, 277 irreducible k-points): 25 s on 4 vCPUs (AMD EPYC).", "BoltzTraP2, band interpolation and search for valleys (7 atoms, 16 bands, 277 irreducible k-points): 16 s on 4 vCPUs (AMD EPYC).", "Together these used 82 vCPU-minutes."]}}